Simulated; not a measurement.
{"formula": "Ti6CrGa2", "space_group": "P-62m", "property": "electric field gradients and quadrupole couplings", "method": {"name": "r²SCAN", "program": "dft", "known_error": "In our tests on 74 crystals, none a known magnet or with a U, 83 quadrupole couplings lay typically 10% from the measured ones, but small ones can be far off, and in four salts with nearly degenerate d orbitals Fe's Mössbauer splittings were mostly 1.6 to 3 times too large."}, "notes": ["The gradients are for atoms at rest. Vzz is the tensor's principal value of largest size. A coupling is the size of eQVzz/h, for the isotope's tabulated quadrupole moment Q (Stone, IAEA, INDC(NDS)-0833, 2021). A site's number counts its element's sites in the structure's order.", "The remaining notes are on the crystal's structure and ground state.", "r²SCAN puts the magnetic metals Cr, Fe and Co too low in energy beside many of their compounds, so one that has been made can seem unstable, most of all where that element is among its competing phases.", "r²SCAN can give a metal moments that are too large, or that the real one lacks, and can choose the wrong order."], "caution": "Some of these results are doubtful; see the notes after them.", "structure": {"cell": {"a": 7.34, "c": 3.177}, "sites": [["Ti", "3f", 0.3874, 0, 0], ["Ti", "3g", 0.7357, 0, 0.5], ["Cr", "1a", 0, 0, 0], ["Ga", "2d", "1/3", "2/3", 0.5]], "relaxed_in": "r²SCAN", "starting_structure": "a calculated one from the Alexandria database"}, "values": {"sites": {"Ti1": {"Vzz_1e21_V_per_m2": 3.59, "asymmetry": 0.19, "isotope": "49Ti", "quadrupole_coupling_size_MHz": 21.5, "highest_NQR_line_MHz": 4.58}, "Ti2": {"Vzz_1e21_V_per_m2": -0.9, "asymmetry": 0.37, "isotope": "49Ti", "quadrupole_coupling_size_MHz": 5.36, "highest_NQR_line_MHz": 1.13}, "Cr": {"Vzz_1e21_V_per_m2": 3.8, "asymmetry": 0.1, "isotope": "53Cr", "quadrupole_coupling_size_MHz": 13.8, "highest_NQR_line_MHz": 6.91}, "Ga": {"Vzz_1e21_V_per_m2": 10.0, "asymmetry": 0.04, "Vzz_axis": "along c", "isotope": "69Ga", "quadrupole_coupling_size_MHz": 41.4, "highest_NQR_line_MHz": 20.7}}}, "ground_state": {"method": "r²SCAN", "program": "dft", "energy_above_hull_meV_per_atom": 71, "magnetic_order": "antiferromagnetic"}, "notes_on_the_results": {"notes": ["By Löwdin's projections, Ga's p orbital along the axis of Vzz holds 0.77 electrons, and the two across it 1.02 each on average. These counts move charge from anions to cations, so they compare only between sites with like neighbours, and to about 0.03 electron. In our tests such counts followed large changes of a gradient, but not always those of about 10%.", "At Ti1, Ti2 and Cr, a coarser mesh of k-points may change the gradient by up to a quarter, or by 0.04 × 10²¹ V/m² where it is small.", "The gradients are those of the magnetic state, whose order, uneven filling of the orbitals or slight distortion can give a site a gradient or an asymmetry that the structure's symmetry forbids. Where it makes a site's atoms differ, the largest is given. Vzz runs from +3.16 to +3.59 at Ti1 and from −0.90 to −0.81 at Ti2. An NQR line leaves out the hyperfine field of that order, which would split it.", "The remaining notes are on the crystal's structure and ground state.", "In its magnetic order, a distortion shifts atoms by up to 0.01 Å, which is averaged out in the structure that is given."]}, "run_times": {"this_property": ["r²SCAN single point with electric field gradients, 2 runs (18 atoms, spin-polarised): 2.2 min (720 k-points) and 3.3 min (300 k-points) on 16 vCPUs.", "r²SCAN single point (18 atoms, 300 k-points, spin-polarised): 3.4 min on 16 vCPUs (Intel Xeon).", "Together these used 2.4 vCPU-hours."]}}